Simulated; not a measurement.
{"formula": "HfV2O7", "space_group": "Pa-3", "property": "point defect", "of": {"defect": "interstitial Hf"}, "method": {"name": "HSE06 supercell at one k-point, with the atoms held where r²SCAN left them after a search in PBEsol, and corrected for its size", "program": "VASP 6.6.1, with our DFT code for the band gap and the permittivities, and pydefect 0.10.1 for the correction", "known_error": "This sort of defect wasn't checked systematically, but donors' levels deeper than 0.1 eV were 0.3 eV from measured ones on average, and anion vacancies' 0.5 eV."}, "notes": ["Only its likeliest places were calculated, so a lower one may have been missed.", "The remaining notes are on the crystal's structure and ground state.", "In our tests on thirteen oxides of pentavalent V, the gap in r²SCAN was from 13% narrower than the measured one to 30% wider, and more often wider."], "caution": "Some of these results are doubtful; see the notes after them.", "values": {"stable_charges": null, "transition_levels": null}, "structure": {"cell": {"a": 8.874}, "sites": [["Hf", "4a", 0, 0, 0], ["V", "8c", 0.3854, 0.3854, 0.3854], ["O", "4b", 0.5, 0.5, 0.5], ["O", "24d", 0.0634, 0.7039, 0.4078]], "relaxed_in": "r²SCAN", "starting_structure": "a calculated one from the Materials Project"}, "ground_state": {"method": "r²SCAN", "program": "our DFT code", "energy_above_hull_meV_per_atom": 0, "magnetic_order": "none"}, "notes_on_the_results": {"notes": ["Charges from +4 to 0 were calculated, in a supercell of 80 atoms whose images lie 12.6 Å apart. There, at one mean-value k-point, away from Γ, VASP relaxed 19 defect structures with PBEsol, and then, with r²SCAN, the best at each charge that the defect held. A relaxation stops, often at its first step in the second functional, once it is predicted to gain under 4 meV more in the first or 8 meV in the second, and that gain is counted. One that runs out of steps may have up to 50 meV left. The size correction (after Kumagai and Oba) uses a static permittivity of 14.4.", "VASP then ran HSE06 on five of the defect's structures and on the perfect cell, with the atoms held. Those are the states that were stable in r²SCAN or might become so, with any other spin that lay lowest in PBEsol but that neither of the two could hold, and the hybrid hasn't tested any other charge. The valence-band top is the perfect cell's highest level, moved by r²SCAN's step from its k-point to the true top, and the gap of 4.1 eV is HSE06's by our DFT code. These values leave out spin–orbit coupling, which hardly changes the ground state's gap.", "Its levels in HSE06 aren't settled, since not every run finished soundly.", "Counting from the valence-band top, the study from r²SCAN's energies, in the same gap, has (+4/+3) at 2.33 eV; (+3/+2) at 2.71 eV; (+2/+1) at 3.02 eV; (+1/0) not settled.", "These further numbers aren't settled. By HSE06's own states, at +4, +3, +2 and +1, (+4/+3) lies 1.93 eV below the conduction-band bottom, and (+3/+1) lies 1.79 eV below the conduction-band bottom."]}, "run_times": {"this_property": ["Our DFT code, HSE06 single point with band energies (40 atoms, 3×3×3 k-mesh, bands at 1 k-point): 2.8 min on 32 vCPUs (AMD EPYC).", "Our DFT code, r²SCAN single point with band energies (40 atoms, 32 k-points, bands at 4 k-points): 17 s on 4 vCPUs (AMD EPYC 9R45).", "Our DFT code, r²SCAN DFPT Γ-point phonons, permittivity and Born charges with their ground state (40 atoms, 3×3×3 k-mesh, further k-points of its own for the field's response): 12 min on 4 vCPUs (Intel Xeon Platinum 8259CL).", "pydefect, finite-size charge corrections, 22 runs: 2 to 3 s each on 4 vCPUs (AMD EPYC), summing to 48 s.", "Its runs, timed or not, include those on the perfect crystal, and the semilocal search for the defect's structures."]}}